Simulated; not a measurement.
{"formula": "Fr3MoF7", "space_group": "P4/mbm", "property": "Bader charges", "method": {"name": "r²SCAN+U (U = 2.7 eV on Mo), with Bader's analysis of the density", "program": "our DFT code", "known_error": "In our tests on over 100 crystals, our DFT code's and VASP's mean charges of an element differed by 0.01 e in the median, and by about 0.3 e at most, in perchlorates, where our DFT code's match a calculation with all the electrons."}, "notes": ["Sites are numbered by element in the order of the structure's list, and are given only where an element's atoms differ by 0.05 e or more.", "A Bader charge is not an oxidation state: in a salt it's usually smaller, and in an alloy it also counts how the atoms share the space.", "Our own script averages the atoms' charges, and gives any maximum of the density on a bond between two like atoms of a non-metal or metalloid to those atoms.", "The values leave out spin–orbit coupling.", "The remaining notes are on the crystal's structure and ground state.", "Nearly all the compounds of Fr from which the hull is built are copies of like elements' compounds, so a missing competing phase is likelier than usual.", "The gap in r²SCAN+U may be too narrow, but a U on Mo or W can also open a gap in a crystal that is really a metal.", "r²SCAN+U can choose the wrong magnetic order, or give one to a crystal that really has none."], "caution": "The crystal's structure or ground state is in some doubt; see the notes after the results.", "values": {"mean_charges_e": {"Fr": 0.94, "Mo": 2.61, "F": -0.78}, "charges_of_unlike_sites_e": {"F1": -0.9, "F2": -0.78, "F3": -0.74}, "mean_basin_volumes_Å3": {"Fr": 39.6, "Mo": 10.3, "F": 16.4}}, "structure": {"cell": {"a": 8.694, "c": 6.462}, "sites": [["Fr", "2a", 0, 0, 0], ["Fr", "4h", 0.1929, 0.6929, 0.5], ["Mo", "2d", 0, 0.5, 0], ["F", "2b", 0, 0, 0.5], ["F", "4g", 0.1635, 0.6635, 0], ["F", "8k", 0.3899, 0.8899, 0.216]], "relaxed_in": "r²SCAN+U (U = 2.7 eV on Mo)", "starting_structure": "a guess, made by putting other elements into another crystal's structure, with its cell estimated from like compounds, by learned potentials and a fit to DFT's volumes"}, "ground_state": {"method": "r²SCAN+U", "program": "our DFT code", "energy_above_hull_meV_per_atom": 0, "magnetic_order": "ferromagnetic", "kind_of_order_is_decided_in_this_method": false}, "notes_on_the_results": {"notes": ["The remaining notes are on the crystal's structure and ground state.", "The magnetic order is undecided, since the lowest states are too close to rank with confidence."]}, "run_times": {"this_property": ["Our DFT code, r²SCAN+U single point with Bader charges (22 atoms, 72 k-points, spin-polarised): 74 s on 16 vCPUs (Intel Xeon)."]}}